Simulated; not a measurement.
{"formula": "Ga2S3", "space_group": "Cc", "property": "the optical frequencies, with the atoms that move in each", "method": {"name": "lattice dynamics at Γ, starting from the crystal as relaxed in PBEsol", "program": "our DFT code", "run_in": "PBEsol", "as_run": ["Our DFT code calculated the vibrations at Γ by perturbation theory in PBEsol, for the relaxed crystal."], "in_general": "The harmonic frequencies at the zone centre of the primitive cell are calculated in the ground state's own method and magnetic order, for a metal or an insulator. They leave out the longitudinal shift, anharmonicity and the rest of the zone, so they can't show that a crystal is stable. Against 15 or more crystals' measurements, r²SCAN's and HSE06's highest frequency was typically 2 or 3% off, more if soft. Our DFT code gives the force constants, or VASP the forces on displaced atoms, from which our own scripts take them. The scripts impose the crystal's symmetry and the acoustic sum rule, and find the modes."}, "notes": ["Our DFT code calculated the vibrations at Γ by perturbation theory in PBEsol, for the relaxed crystal."], "structure": {"cell": {"a": 11.122, "b": 6.392, "c": 7.004, "beta": 121.01}, "sites": [["Ga", "4a", 0, 0.0669, 0], ["Ga", "4a", 0.1592, 0.4031, 0.4911], ["S", "4a", 0.0253, 0.4164, 0.1063], ["S", "4a", 0.2061, 0.0864, 0.6364], ["S", "4a", 0.3621, 0.4038, 0.1143]], "relaxed_in": "PBEsol", "starting_structure": "a measured one from the Crystallography Open Database"}, "values": {"lowest_optical_vibration_at_Γ_in_cm⁻¹": 68, "highest_vibration_at_Γ_without_the_longitudinal_shift_in_cm⁻¹": 393}, "notes_on_the_results": {"notes": ["Optical vibrations at Γ in cm⁻¹, each with the element that has the largest share of its kinetic energy: 68 (50% Ga), 78 (63% Ga), 81 (64% S), 94 (65% Ga), 108 (59% S), 110 (76% Ga), 135 (57% Ga), 140 (52% Ga), 140 (67% Ga), 151 (64% Ga), 167 (51% Ga), 226 (88% S), 262 (55% Ga), 276 (55% S), 283 (57% S), 299 (71% S), 314 (79% S), 319 (84% S), 322 (78% S), 324 (81% S), 337 (93% S), 338 (95% S), 338 (87% S), 378 (68% S), 378 (65% S), 393 (77% S), 393 (77% S). In a polar crystal these are the transverse frequencies.", "Each element's frequency in cm⁻¹, if one of its atoms moved in every primitive cell, all in step, with the other atoms held, as a root mean square over sites and directions: Ga 205 and S 275. The root mean square of all the frequencies at Γ, with the three acoustic ones as zero, is 250 cm⁻¹."]}, "run_times": {"this_calculation": ["Our DFT code, PBEsol DFPT Γ-point phonons with their ground state (10 atoms, 72 k-points): 14 s on 16 vCPUs (AMD EPYC)."]}}